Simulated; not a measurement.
{"formula": "Tl2PbTa2O7", "space_group": "I4/mmm", "property": "band gap", "method": {"name": "HSE06, without phonons or spin–orbit coupling, but for the values that name the coupling", "program": "dft", "known_error": "In our tests on 25 oxides of early transition metals to which it gave 2 to 4 eV, HSE06 missed the measured gap, mostly an edge of absorption, by 0.4 eV on average, and was usually too wide."}, "notes": ["HSE06's band edges were sought on its k-mesh, at points where the ground state's bands lie at or near their edges, and where its own levels pointed to a narrower gap. So a place that symmetry doesn't fix is usually taken from those bands, and is only rough.", "The change that spin–orbit coupling makes to the gap is from HSE06 made self-consistent with it.", "Coordinates of k are in the reciprocal axes of the conventional cell."], "structure": {"cell": {"a": 3.977, "c": 23.219}, "sites": [["Tl", "4e", 0, 0, 0.1951], ["Pb", "2a", 0, 0, 0], ["Ta", "4e", 0, 0, 0.4081], ["O", "2b", 0, 0, 0.5], ["O", "4e", 0, 0, 0.3281], ["O", "8g", 0, 0.5, 0.0843]], "relaxed_in": "r²SCAN", "starting_structure": "a calculated one, made by putting other elements into a structure from the Materials Project or the Crystallography Open Database and relaxing it with the learned potential PET-OMat"}, "values": {"band_gap_eV": 3.02, "gap_type": "indirect", "valence_top_at": "near k = (0.48, 0, 0.61)", "conduction_bottom_at": "Γ", "least_direct_gap_eV": 3.59, "least_direct_gap_at": "near k = (0.43, 0, 1)", "band_gap_with_spin_orbit_eV": 2.99, "least_direct_gap_with_spin_orbit_eV": 3.36}, "ground_state": {"method": "r²SCAN", "program": "dft", "energy_above_hull_meV_per_atom": 20, "band_gap_eV": 2.31, "band_gap_with_spin_orbit_eV": 2.28, "magnetic_order": "none"}, "run_times": {"this_property": ["HSE06 single point with band energies, 2 runs (12 atoms, bands at 3 k-points): 13 s (49 k-points) and 14 s (25 k-points) on 16 vCPUs.", "HSE06+SOC single point with band energies (12 atoms, 25 k-points, bands at 3 k-points): 2.0 min on 16 vCPUs (Intel Xeon).", "Together these used 40 vCPU-minutes."]}}